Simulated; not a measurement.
{"material": "Pt₅Ga₃ on 3C-SiC(110)", "family": "contacts to silicon carbide", "design": {"semiconductor": "3C-SiC", "face": "(110)", "contact": "Pt5Ga3"}, "name": "Pt₅Ga₃ on 3C-SiC(110)", "semiconductor": "3C-SiC", "semiconductor_face": "(110)", "contact": "Pt5Ga3", "contact_structure": "relaxed from COD 1523253", "contact_space_group": "Cmmm", "spin": "none, so any magnetic order is left out", "terminating_element": null, "segregated_element": null, "method": "Periodic cells of alternating semiconductor and contact, each with two interfaces and its own orientation of the contact, which takes the strain. The learned potential PET-MAD chose each cell's endings and arrangement. Our DFT code then relaxed all but the semiconductor's middle in r²SCAN (PAW, 480 eV). A barrier joins r²SCAN's Fermi level to the bulk's HSE06 band edges through the electrostatic potential in that middle, with spin–orbit coupling in the valence edge. It and the interface energy are means of the cell's two interfaces. The interface energy is against the bulk semiconductor and the strained contact, whose strain energy is the learned potential's, at the chemical potentials given, which are in the middle of any range that is left free, and against the pure element for any added atoms. That with no reservoir has each cell at the potentials that favour it least, of those that the two crystals allow. A relaxation has settled once its forces are under 0.12 eV/Å and the next step promises under 0.03 eV, or once they are under 0.35 eV/Å and two steps have gained under 0.03 eV.", "check_against_measurements": {"summary": "This method failed its comparison with measurements on such contacts. Against 8 published barriers of cleanly laid or reacted contacts on bare 6H-SiC, it was 0.39 eV off (root mean square), and 0.18 eV too high on average. Seven more, on oxygen-covered 3C-SiC, were 0.71 eV too low. Over all 15, the difference between two contacts was 0.51 eV off, which is worse than the 0.41 eV of predicting none, and had the right sign in only 12 of 23 pairs that differ by 0.2 eV or more. Most compounds, and interface energies, are unchecked. The calculated gaps are 0.11 to 0.14 eV under the measured ones in Hara's thesis (Kyoto University). So these values are this method's, and aren't known to be a real contact's.", "properties": {}}, "notes": ["with one cell, the barrier is that of the arrangement found, and another search could give a different one", "every interface is clean and at 0 K; the search lets the outer 3 to 4 Å of each crystal mix, which for a reactive metal can take up most or all of the contact, as that may be only 11 Å thick", "the search is short and can miss the lowest arrangement, and the barriers have no image lowering or band bending", "the k-mesh is shifted to leave out the zone's centre, so states at a band's very edge aren't sampled; a negative barrier means that the Fermi level lies in the band, and its size is rough", "VASP supplied the band edges' small steps from the k-mesh to the true extrema, and the spin–orbit shift"], "electron_barrier_eV": 0.6, "hole_barrier_eV": 1.62, "hse06_band_gap_eV": 2.22, "interface_energy_J_per_m2": 0.65, "interface_energy_with_no_reservoir_J_per_m2": 1.12, "values_are": "means over the cells", "cells_without_a_result": 0, "barrier_standard_error_eV": 0.27, "barrier_standard_error_is": "from the 0.27 eV by which such a contact's cells usually scatter", "chemical_potentials_against_the_elements_eV": {"Si": -0.36, "C": -0.36, "Pt": -0.47, "Ga": -0.78}, "cells": [{"contact_face": "(110)", "contact_strains_percent": [-2.9, -4.7], "area_angstrom2": 40.2, "formula": "C35Ga15Pt27Si39", "electron_barrier_eV": 0.6, "hole_barrier_eV": 1.62, "interface_energy_J_per_m2": 0.65, "rough_electron_barriers_at_the_semiconductors_upper_and_lower_faces_from_the_field_in_its_middle_eV": [0.75, 0.45], "k_mesh": [6, 4, 1], "largest_force_eV_per_angstrom": 0.041, "relaxation_settled": true, "thickest_mixed_layer_angstrom": 0.0, "contact_atoms": 42, "contact_atoms_over_3.6_angstrom_from_the_semiconductors": 27, "structure_from_the_learned_potential": {"lattice_angstrom": [[3.079, 4.354, 0.0], [-6.157, 4.354, 0.0], [-0.341, 1.923, 35.655]], "species": ["Ga", "Ga", "Pt", "Ga", "Pt", "Pt", "Pt", "Pt", "Pt", "Si", "Si", "Si", "Si", "Si", "C", "Si", "C", "C", "C", "Si", "C", "Si", "C", "Si", "Si", "C", "Si", "C", "Si", "C", "Si", "C", "Si", "C", "Si", "C", "Si", "C", "Si", "C", "Si", "C", "Si", "C", "Si", "C", "Si", "C", "Si", "C", "Si", "C", "Si", "C", "Si", "C", "Si", "C", "Si", "C", "Si", "C", "Si", "C", "Si", "C", "Si", "C", "Si", "C", "Si", "C", "Si", "C", "C", "Si", "C", "Si", "C", "C", "Si", "Si", "Si", "Pt", "Ga", "Ga", "Pt", "Pt", "Pt", "Ga", "Pt", "Ga", "Pt", "Pt", "Ga", "Ga", "Pt", "Pt", "Pt", "Pt", "Ga", "Ga", "Pt", "Pt", "Pt", "Pt", "Ga", "Ga", "Pt", "Pt", "Ga", "Ga", "Pt", "Pt", "Pt", "Pt"], "cartesian_positions_angstrom": [[-1.534, 2.681, -13.449], [-4.982, 5.167, -13.203], [-0.266, 5.073, -13.21], [-2.549, 6.418, -12.665], [1.653, 3.515, -12.075], [-3.482, 3.401, -12.14], [-1.559, 1.64, -10.742], [-4.706, 5.552, -10.64], [-1.202, 5.536, -10.6], [-0.067, 3.478, -10.316], [2.868, 4.108, -10.124], [-2.963, 4.175, -10.0], [-1.531, 6.536, -8.489], [-1.538, 2.209, -8.448], [-3.115, 7.592, -8.472], [-4.624, 6.474, -8.442], [0.034, 3.232, -8.426], [-3.075, 3.282, -8.387], [1.542, 5.433, -6.948], [0.004, 4.363, -6.953], [-1.538, 5.451, -6.94], [-0.006, -0.009, -6.937], [-4.622, 5.414, -6.905], [-3.074, 4.369, -6.887], [-1.537, 6.533, -5.386], [-3.073, 3.261, -5.377], [-4.625, 6.532, -5.382], [-3.083, 7.615, -5.397], [-1.534, 2.177, -5.388], [-0.002, 3.272, -5.402], [-3.079, 4.354, -3.848], [-1.539, 5.442, -3.848], [-6.157, 4.354, -3.848], [-4.618, 5.442, -3.848], [0.0, 4.354, -3.848], [-1.539, 1.088, -3.848], [-1.539, 6.531, -2.309], [-3.079, 3.265, -2.309], [-4.618, 6.531, -2.309], [-3.079, 7.619, -2.309], [-1.539, 2.177, -2.309], [0.0, 3.265, -2.309], [-3.079, 4.354, -0.77], [-1.539, 5.442, -0.77], [-6.157, 4.354, -0.77], [-4.618, 5.442, -0.77], [0.0, 4.354, -0.77], [-1.539, 1.088, -0.77], [-1.539, 6.531, 0.77], [-3.079, 3.265, 0.77], [-4.618, 6.531, 0.77], [-3.079, 7.619, 0.77], [-1.539, 2.177, 0.77], [0.0, 3.265, 0.77], [-3.079, 4.354, 2.309], [-1.539, 5.442, 2.309], [-6.157, 4.354, 2.309], [-4.618, 5.442, 2.309], [0.0, 4.354, 2.309], [-1.539, 1.088, 2.309], [-1.539, 6.531, 3.848], [-3.079, 3.265, 3.848], [-4.618, 6.531, 3.848], [-3.079, 7.619, 3.848], [-1.539, 2.177, 3.848], [0.0, 3.265, 3.848], [-3.075, 4.361, 5.401], [-1.538, 5.449, 5.394], [-6.155, 4.356, 5.391], [-4.616, 5.442, 5.409], [-0.007, 4.352, 5.375], [-1.545, 1.077, 5.363], [-1.547, 2.158, 6.896], [-0.029, 3.244, 6.89], [-3.056, 7.606, 6.927], [1.527, 2.202, 6.955], [-3.076, 3.261, 6.945], [-1.524, 6.523, 6.958], [1.488, 5.37, 8.327], [-1.486, 5.42, 8.447], [-0.006, 4.307, 8.439], [-2.956, 4.319, 8.494], [2.94, 4.263, 8.495], [-4.636, 5.716, 9.16], [-1.493, 1.782, 10.148], [-1.553, 6.16, 10.359], [0.236, 3.419, 10.612], [-3.251, 7.98, 10.779], [-3.028, 3.744, 10.807], [-4.79, 5.427, 11.724], [0.393, 5.669, 12.312], [-1.286, 3.705, 12.742], [-2.542, 5.858, 12.753], [1.103, 2.994, 13.273], [-0.537, 0.712, 13.638], [-3.758, 2.897, 13.903], [-2.952, 7.342, 15.14], [0.35, 5.055, 15.158], [-4.423, 5.132, 14.811], [-1.089, 2.791, 15.084], [-2.015, 5.165, 16.023], [1.096, 2.97, 16.478], [-3.459, 3.111, 16.494], [-0.318, 0.723, 16.967], [-2.626, 6.852, 18.042], [-0.014, 5.099, 17.994], [-4.274, 4.818, 18.108], [-1.448, 2.784, 17.917], [-2.289, 4.453, 19.541], [0.81, 2.573, 19.024], [-0.761, 6.81, 19.875], [2.32, 4.576, 19.461], [-3.144, 6.799, 21.005], [0.258, 4.679, 20.909], [-4.848, 4.802, 20.796], [-1.151, 2.36, 21.086]]}, "structure_relaxed_in_r2scan": {"lattice_angstrom": [[3.079, 4.354, 0.0], [-6.157, 4.354, 0.0], [-0.384, 1.835, 35.644]], "species": ["Ga", "Ga", "Pt", "Ga", "Pt", "Pt", "Pt", "Pt", "Pt", "Si", "Si", "Si", "Si", "Si", "C", "Si", "C", "C", "C", "Si", "C", "Si", "C", "Si", "Si", "C", "Si", "C", "Si", "C", "Si", "C", "Si", "C", "Si", "C", "Si", "C", "Si", "C", "Si", "C", "Si", "C", "Si", "C", "Si", "C", "Si", "C", "Si", "C", "Si", "C", "Si", "C", "Si", "C", "Si", "C", "Si", "C", "Si", "C", "Si", "C", "Si", "C", "Si", "C", "Si", "C", "Si", "C", "C", "Si", "C", "Si", "C", "C", "Si", "Si", "Si", "Pt", "Ga", "Ga", "Pt", "Pt", "Pt", "Ga", "Pt", "Ga", "Pt", "Pt", "Ga", "Ga", "Pt", "Pt", "Pt", "Pt", "Ga", "Ga", "Pt", "Pt", "Pt", "Pt", "Ga", "Ga", "Pt", "Pt", "Ga", "Ga", "Pt", "Pt", "Pt", "Pt"], "cartesian_positions_angstrom": [[-1.49, 2.731, -13.424], [-5.008, 5.068, -13.231], [-0.273, 5.089, -13.207], [-2.605, 6.44, -12.655], [1.619, 3.564, -12.014], [-3.508, 3.34, -12.163], [-1.577, 1.706, -10.751], [-4.638, 5.533, -10.661], [-1.252, 5.544, -10.597], [-0.091, 3.512, -10.284], [2.866, 4.19, -10.102], [-2.945, 4.089, -10.024], [-1.54, 6.535, -8.485], [-1.536, 2.2, -8.433], [-3.112, 7.61, -8.478], [-4.62, 6.485, -8.455], [0.032, 3.226, -8.414], [-3.081, 3.262, -8.378], [1.542, 5.43, -6.933], [0.003, 4.362, -6.945], [-1.544, 5.448, -6.937], [-0.003, -0.008, -6.933], [-4.619, 5.42, -6.914], [-3.079, 4.364, -6.889], [-1.538, 6.533, -5.389], [-3.075, 3.261, -5.374], [-4.624, 6.532, -5.389], [-3.081, 7.614, -5.394], [-1.536, 2.18, -5.387], [-0.002, 3.272, -5.396], [-3.079, 4.354, -3.848], [-1.539, 5.442, -3.848], [-6.157, 4.354, -3.848], [-4.618, 5.442, -3.848], [0.0, 4.354, -3.848], [-1.539, 1.088, -3.848], [-1.539, 6.531, -2.309], [-3.079, 3.265, -2.309], [-4.618, 6.531, -2.309], [-3.079, 7.619, -2.309], [-1.539, 2.177, -2.309], [0.0, 3.265, -2.309], [-3.079, 4.354, -0.77], [-1.539, 5.442, -0.77], [-6.157, 4.354, -0.77], [-4.618, 5.442, -0.77], [0.0, 4.354, -0.77], [-1.539, 1.088, -0.77], [-1.539, 6.531, 0.77], [-3.079, 3.265, 0.77], [-4.618, 6.531, 0.77], [-3.079, 7.619, 0.77], [-1.539, 2.177, 0.77], [0.0, 3.265, 0.77], [-3.079, 4.354, 2.309], [-1.539, 5.442, 2.309], [-6.157, 4.354, 2.309], [-4.618, 5.442, 2.309], [0.0, 4.354, 2.309], [-1.539, 1.088, 2.309], [-1.539, 6.531, 3.848], [-3.079, 3.265, 3.848], [-4.618, 6.531, 3.848], [-3.079, 7.619, 3.848], [-1.539, 2.177, 3.848], [0.0, 3.265, 3.848], [-3.078, 4.357, 5.403], [-1.542, 5.447, 5.389], [-6.153, 4.357, 5.393], [-4.614, 5.442, 5.403], [-0.011, 4.355, 5.374], [-1.545, 1.075, 5.362], [-1.548, 2.155, 6.892], [-0.031, 3.245, 6.883], [-3.059, 7.61, 6.932], [1.527, 2.202, 6.934], [-3.078, 3.253, 6.947], [-1.53, 6.519, 6.95], [1.489, 5.374, 8.341], [-1.497, 5.404, 8.446], [-0.006, 4.302, 8.433], [-2.967, 4.292, 8.511], [2.932, 4.253, 8.511], [-4.639, 5.721, 9.119], [-1.524, 1.883, 10.11], [-1.59, 6.177, 10.318], [0.297, 3.429, 10.594], [-3.2, 8.067, 10.83], [-3.104, 3.735, 10.846], [-4.721, 5.556, 11.674], [0.44, 5.666, 12.32], [-1.25, 3.732, 12.632], [-2.489, 5.893, 12.75], [1.128, 3.028, 13.298], [-0.467, 0.72, 13.56], [-3.703, 2.964, 13.859], [-2.905, 7.399, 15.149], [0.421, 5.039, 15.188], [-4.396, 5.188, 14.836], [-1.105, 2.824, 14.976], [-1.974, 5.198, 15.994], [1.129, 2.986, 16.484], [-3.44, 3.13, 16.469], [-0.308, 0.802, 16.965], [-2.616, 6.894, 18.07], [-0.042, 5.144, 17.98], [-4.265, 4.831, 18.093], [-1.455, 2.826, 17.91], [-2.296, 4.478, 19.538], [0.784, 2.571, 19.02], [-0.75, 6.762, 19.895], [2.283, 4.576, 19.416], [-3.175, 6.75, 21.026], [0.282, 4.589, 20.969], [-4.873, 4.727, 20.75], [-1.236, 2.337, 21.049]]}}], "notes_on_the_results": {"notes": ["the search could add or remove atoms at the chemical potentials given, as if from a reservoir, and the interface energy includes what that gained; had the two crystals been their only source, with pure elements left over, the same cells would give 1.12 J/m², or less if those elements reacted in turn"]}, "run_times": ["structure search with the learned potential PET-MAD (116 atoms): 791 s on 16 vCPUs (AMD EPYC).", "r²SCAN relaxation in our DFT code (116 atoms): 276 s on 16 vCPUs (Intel Xeon).", "r²SCAN single point in our DFT code (116 atoms): 487 s on 16 vCPUs (Intel Xeon)."]}